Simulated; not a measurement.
{"formula": "C8H5F3OS", "space_group": "P2_1/c", "property": "relaxed structure and formation energy", "method": {"name": "r²SCAN+rVV10", "program": "dft", "known_error": "On molecular and organic crystals with hydrogen in our tests, none with a Hubbard U, it put 14 formation energies 0.1 eV per atom below their measured enthalpies, and made volumes 5% too small, on average. Its competing phases and elements may have used any of our builds. Put on one zero, their energies agreed within 0.13 meV per atom in nine of ten, but about one magnetic run in fifty ended in another state."}, "notes": ["The hull is built from a list of measured and predicted phases of these elements, in the same method. Most of those were relaxed by a learned potential and then loosely by DFT, which in a few left the potential's cell as it was.", "The formation energy leaves out zero-point energy, which matters with so much hydrogen.", "The cohesive energy is relative to free atoms, and not to free molecules.", "An organic compound can lie far above the hull and still keep, since its bonds change only over high barriers.", "The groups are judged by their atoms' distances, and leave out bonds to metals.", "A label such as C1 counts that element's sites, in the structure's order.", "The formation energy is relative to graphite, H₂ molecules, O₂ molecules, orthorhombic S₈ and F₂ molecules.", "Our list of phases has no other structure of this formula, so none was compared.", "In a crystal of molecules, the gap in r²SCAN+rVV10 was typically 35 to 45% narrower than by G₀W₀ in our tests."], "caution": "Some of these results are doubtful; see the notes after them.", "structure": {"cell": {"a": 7.83, "b": 5.524, "c": 19.035, "beta": 102.06}, "sites": [["C", "4e", 0.1574, 0.1783, 0.2784], ["C", "4e", 0.184, 0.1746, 0.2084], ["C", "4e", 0.1993, 0.6049, 0.0565], ["C", "4e", 0.2162, 0.1272, 0.8233], ["C", "4e", 0.2444, 0.667, 0.9831], ["C", "4e", 0.2711, 0.1326, 0.6842], ["C", "4e", 0.3022, 0.565, 0.2984], ["C", "4e", 0.3317, 0.5626, 0.229], ["H", "4e", 0.0882, 0.0303, 0.2975], ["H", "4e", 0.1372, 0.0248, 0.1728], ["H", "4e", 0.1928, 0.1245, 0.8773], ["H", "4e", 0.3461, 0.7182, 0.3331], ["H", "4e", 0.4012, 0.7099, 0.2097], ["O", "4e", 0.0981, 0.7309, 0.0796], ["S", "4e", 0.3171, 0.1461, 0.5972], ["F", "4e", 0.1032, 0.7417, 0.9363], ["F", "4e", 0.3124, 0.0225, 0.4545], ["F", "4e", 0.3623, 0.6535, 0.4921]], "relaxed_in": "r²SCAN+rVV10", "before_relaxation": {"source": "a measured one from the Crystallography Open Database", "space_group": "P2_1/c", "cell": {"a": 8.061, "b": 5.473, "c": 19.87, "beta": 96.28}, "sites": [["C", "4e", 0.1526, 0.2086, 0.2791], ["C", "4e", 0.1848, 0.2054, 0.212], ["C", "4e", 0.2082, 0.6212, 0.0676], ["C", "4e", 0.2119, 0.1018, 0.8219], ["C", "4e", 0.2329, 0.6699, 0.9926], ["C", "4e", 0.2805, 0.1074, 0.6881], ["C", "4e", 0.3085, 0.5851, 0.2973], ["C", "4e", 0.3436, 0.5826, 0.2305], ["H", "4e", 0.081, 0.055, 0.3], ["H", "4e", 0.128, 0.066, 0.179], ["H", "4e", 0.182, 0.1, 0.875], ["H", "4e", 0.357, 0.726, 0.329], ["H", "4e", 0.411, 0.732, 0.211], ["O", "4e", 0.1134, 0.7463, 0.095], ["S", "4e", 0.3297, 0.1216, 0.6033], ["F", "4e", 0.0898, 0.7339, 0.958], ["F", "4e", 0.2917, 0.0231, 0.4629], ["F", "4e", 0.3409, 0.6482, 0.4892]]}}, "values": {"formation_energy_eV_per_atom": -0.465, "energy_above_hull_meV_per_atom": 290, "cohesive_energy_eV_per_atom": 5.02, "band_gap_eV": 3.69, "gap_is_direct": false, "least_direct_gap_eV": 3.7, "density_g_per_cm3": 1.7, "volume_Å3_per_atom": 11.18, "magnetic_order": "none", "covalent_groups_of_non_metals_per_formula_unit": {"C8H5F3OS": 1}, "dimensions_of_bonding": 0, "is_polar": false, "nearest_neighbours_Å": {"C–H": 1.08, "C–O": 1.21, "C–F": 1.33, "C–C": 1.39, "C–S": 1.75}, "neighbours": {"C1, C2, C4, C7 and C8": "1 H at 1.08 Å and 2 C at 1.39 Å (C–C–C 119 to 120°)", "C3": "1 O at 1.21 Å, 1 C at 1.55 Å (O–C–C 120°) and 1 S at 1.75 Å", "C5": "3 F (1 at 1.33 and 2 at 1.34 Å) and 1 C at 1.55 Å", "C6": "2 C at 1.39 Å (121° apart) and 1 S at 1.77 Å", "H1, H2, H3, H4 and H5": "1 C at 1.08 Å", "O": "1 C at 1.21 Å", "S": "2 C at 1.75 and 1.77 Å (101° apart)", "F1, F2 and F3": "1 C at 1.33 to 1.34 Å"}, "lowest_mixture_of_other_formulas": [{"formula": "C", "share_of_atoms": 0.444}, {"formula": "(H3O)(HF)3F", "space_group": "P-1", "share_of_atoms": 0.306, "formation_energy_eV_per_atom": -1.541, "structure_is_from": "the Materials Project"}, {"formula": "(H3O)(HF)F", "space_group": "P2_1/c", "share_of_atoms": 0.194, "formation_energy_eV_per_atom": -1.46, "structure_is_from": "the Materials Project"}, {"formula": "S", "share_of_atoms": 0.056}], "energy_above_that_mixture_meV_per_atom": 290}, "measured": ["Measured at 100 K: a = 8.061 Å, b = 5.473 Å, c = 19.870 Å and β = 96.28° (Physical chemistry chemical physics : PCCP, 2023; COD 7246415). The relaxed volume is 7.6% smaller. In the measured cell, the relaxed fractional coordinates put the farthest atom 0.46 Å from its measured place."], "notes_on_the_results": {"notes": ["DFT reaches this structure both by itself and after a learned potential has taken the relaxation's first steps. No distortion of lower symmetry was looked for, except any that an order of spins or orbitals brings, so the crystal may be unstable against one.", "The crystal's relaxation moved far from the starting structure.", "Its volume ends 8% smaller than in the measured structure from which it began. The calculation leaves out thermal and zero-point expansion.", "The strongest bonds, judged by their lengths, form separate C₈H₅OSF₃ groups, and the shortest contact between those is H–O at 2.38 Å. Between atoms other than H it is F–F at 2.71 Å.", "No moments survive from a start with parallel spins.", "The band gap is indirect, from a point near k = (0.42, 0.38, −0.24) to a point near k = (0.11, 0.39, 0.06). At their nearest, the two edges' k-points lie 0.25 Å⁻¹ apart. The least direct gap lies at a point near k = (0.33, 0.42, −0.08). Here k is in the reciprocal axes of the conventional cell."]}, "run_times": {"relaxation_and_ground_state": ["The learned potential PET-MAD, first guess at the structure, which DFT may not use (72 atoms): 40 s on 4 vCPUs (AMD EPYC).", "r²SCAN+rVV10 single point, 2 runs (72 atoms, spin-polarised): 24 s (15 k-points) and 31 s (12 k-points) on 16 vCPUs (Intel Xeon).", "r²SCAN+rVV10 relaxation, 5 runs (72 atoms): from 8 s (12 k-points, 2 steps) to 97 s (12 k-points, 16 steps) on 16 vCPUs, summing to 2.6 min.", "r²SCAN+rVV10 single point with band energies, 3 runs (72 atoms, 12 k-points): from 17 s (bands at 17 k-points) to 63 s (bands at 39 k-points) on 16 vCPUs (Intel Xeon), summing to 2.2 min.", "Together these used 95 vCPU-minutes."]}}